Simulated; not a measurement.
{"formula": "SrCa3Ga2", "space_group": "Pmc2_1", "property": "relaxed structure and formation energy", "method": {"name": "r²SCAN", "program": "dft", "known_error": "On alloys and other crystals with few anions or none in our tests, it missed measured formation enthalpies by 0.05 eV per atom and volumes by 1.5% on average. Its competing phases and elements may have used any of our builds. Put on one zero, their energies agreed within 0.13 meV per atom in nine of ten, but about one magnetic run in fifty ended in another state."}, "notes": ["A learned potential took the relaxation's first steps, and DFT finished it. No distortion of lower symmetry was looked for, except any that an order of spins or orbitals brings, so the crystal may be unstable against one.", "The hull is built from a list of measured and predicted phases of these elements, in the same method. Most of those were relaxed by a learned potential and then loosely by DFT, which in a few left the potential's cell as it was.", "The states at the Fermi level are averaged over about 0.1 eV.", "A label such as Ca1 counts that element's sites, in the structure's order.", "The formation energy is relative to fcc Sr (ferromagnetic in r²SCAN, unlike the real metal; the moments lower that metal by about 8 meV per Sr atom), fcc Ca and α-Ga.", "Our list of phases has no other structure of this formula, so none was compared."], "structure": {"cell": {"a": 5.143, "b": 9.604, "c": 7.513}, "sites": [["Sr", "2a", 0, 0.0657, 0], ["Ca", "2a", 0, 0.3246, 0.3709], ["Ca", "2b", 0.5, 0.1858, 0.6811], ["Ca", "2b", 0.5, 0.4337, 0.054], ["Ga", "2a", 0, 0.3654, 0.78], ["Ga", "2b", 0.5, 0.1418, 0.2725]], "relaxed_in": "r²SCAN", "before_relaxation": {"source": "a calculated one from the Alexandria database", "space_group": "Pmc2_1", "cell": {"a": 5.1, "b": 9.707, "c": 7.591}, "sites": [["Sr", "2a", 0, 0.066, 0], ["Ca", "2a", 0, 0.3221, 0.3742], ["Ca", "2b", 0.5, 0.1883, 0.6823], ["Ca", "2b", 0.5, 0.4333, 0.0575], ["Ga", "2a", 0, 0.3695, 0.7831], ["Ga", "2b", 0.5, 0.1374, 0.2739]]}}, "values": {"formation_energy_eV_per_atom": -0.361, "energy_above_hull_meV_per_atom": 33, "cohesive_energy_eV_per_atom": 2.65, "band_gap_eV": 0.0, "states_at_fermi_level_per_eV_per_atom": 0.77, "unenhanced_sommerfeld_coefficient_mJ_per_K2_per_mol_of_atoms": 1.82, "density_g_per_cm3": 3.11, "volume_Å3_per_atom": 30.92, "magnetic_order": "none", "dimensions_of_bonding": 3, "is_polar": true, "nearest_neighbours_Å": {"Ca–Ga": 3.05, "Sr–Ga": 3.32}, "neighbours": {"Sr": "5 Ga (1 at 3.32, 2 at 3.37 and 2 at 3.67 Å), 6 Ca at 3.70 to 3.87 Å and 2 Sr at 3.96 Å", "Ca1": "4 Ga (1 at 3.05, 1 at 3.10 and 2 at 3.20 Å), 6 Ca (2 at 3.66, 2 at 3.72 and 2 at 3.73 Å) and 2 Sr at 3.73 and 3.87 Å [distorted cuboctahedron]", "Ca2": "4 Ga (1 at 3.10, 2 at 3.18 and 1 at 3.22 Å), 4 Ca (1 at 3.68, 2 at 3.72 and 1 at 3.78 Å) and 4 Sr (2 at 3.70 and 2 at 3.78 Å) [distorted cuboctahedron]", "Ca3": "5 Ga (1 at 3.25, 2 at 3.36 and 2 at 3.64 Å) and 8 Ca at 3.66 to 3.97 Å", "Ga1": "8 Ca at 3.05 to 3.64 Å and 1 Sr at 3.32 Å", "Ga2": "5 Ca at 3.10 to 3.25 Å and 4 Sr (2 at 3.37 and 2 at 3.67 Å)"}, "lowest_mixture_of_other_formulas": [{"formula": "Ca28Ga11", "space_group": "Imm2", "share_of_atoms": 0.696, "formation_energy_eV_per_atom": -0.362, "structure_is_from": "the Materials Project"}, {"formula": "Sr8Ga7", "space_group": "P2_13", "share_of_atoms": 0.293, "formation_energy_eV_per_atom": -0.481, "structure_is_from": "the Materials Project"}, {"formula": "Sr", "share_of_atoms": 0.01}], "energy_above_that_mixture_meV_per_atom": 33}, "notes_on_the_results": {"notes": ["The relaxed crystal is itself among the listed phases, one from Alexandria.", "No lower state came from starting with parallel or opposed spins."]}, "run_times": {"relaxation_and_ground_state": ["The learned potential PET-MAD, first guess at the structure, which DFT may not use (12 atoms): 13 s on 4 vCPUs (AMD EPYC).", "r²SCAN single point, 7 runs (12 atoms): from 17 s (96 k-points, light settings) to 72 s (45 k-points, spin-polarised) on 4 vCPUs (AMD EPYC), summing to 4.8 min.", "r²SCAN single point, 5 runs: from 13 s (12 atoms, 240 k-points) to 38 s (24 atoms, 48 k-points, spin-polarised, light settings) on 16 vCPUs (AMD EPYC), summing to 2.0 min.", "r²SCAN relaxation (12 atoms, 108 k-points, 5 steps): 19 s on 16 vCPUs (AMD EPYC).", "r²SCAN single point with band energies (12 atoms, 120 k-points, bands at 135 k-points): 27 s on 16 vCPUs (AMD EPYC).", "Together these used 65 vCPU-minutes."]}}